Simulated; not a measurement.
{"formula": "Zr3TiNb3N8", "space_group": "R-3m", "property": "orbital make-up of the electronic states", "method": {"name": "r²SCAN, with Löwdin's projections of the states", "program": "our DFT code", "known_error": "In our tests on 61 crystals, our DFT code and VASP agreed within 0.05 eV on a centre and 1 point on a share nine times in ten, but another choice of orbitals often changes a share by 10 to 60% of itself, and typically moves a centre by 0.1 eV, or by 0.3 for an early metal's d and 0.7 for a metal's p."}, "notes": ["Our DFT code projects the states on free atoms' orbitals, made orthogonal by Löwdin's method, and our own script averages over energy, so counts and shares are approximate.", "A shell's centre is the mean energy of the middle 80% of its filled states, over all its element's atoms, and its marks are the means around their 10% and 90% points. Its count includes its share of the bonds, so a formally empty shell has one too.", "What a shell has below the lowest energy that is counted, as in the 2s bands of N, O and F, is left out, so its count can be short.", "Energies are from the Fermi level, and states are counted down to −12 eV. A shell may have gaps between its marks, so its centre is a mean and needn't be a level. Weight in a distant band can pull a mark far out, and the centre too.", "Densities of states are of both spins, and are converged to about 5%, except beside narrow peaks and in dips. Those at the Fermi level are averaged over about 0.1 eV, so beside a steep edge they take in its tail.", "The rest of the states lies in shells that aren't named, such as most elements' outer s, or in no orbital, as between the atoms. Most metals' empty p shells aren't projected on, so their neighbours' counts and shares take in part of that weight."], "values": {"filled_shells": {"Zr 4d": {"electrons_per_atom": 2.3, "centre_eV": -4.7, "lower_mark_eV": -7.0, "upper_mark_eV": -0.9}, "Ti 3d": {"electrons_per_atom": 2.3, "centre_eV": -4.18, "lower_mark_eV": -6.4, "upper_mark_eV": -0.3}, "Nb 4d": {"electrons_per_atom": 3.3, "centre_eV": -4.34, "lower_mark_eV": -6.9, "upper_mark_eV": -0.5}, "N 2p": {"electrons_per_atom": 4.1, "centre_eV": -5.11, "lower_mark_eV": -6.9, "upper_mark_eV": -2.9}}, "states_at_the_fermi_level_per_eV_per_atom": 0.42, "mean_states_per_eV_per_atom_in_ranges_from_the_fermi_level": {"−1.5 to 0 eV": 0.22, "−0.3 to 0 eV": 0.35, "0 to 0.3 eV": 0.41, "0 to 1.5 eV": 0.44}, "shares_at_the_fermi_level_percent": {"Nb 4d": 42, "Zr 4d": 20, "Ti 3d": 19, "N 2p": 17, "the rest": 3}, "states_at_the_fermi_level_per_eV_per_atom_of_its_element": {"Zr 4d": 0.41, "Ti 3d": 1.15, "Nb 4d": 0.87, "N 2p": 0.13}}, "structure": {"cell": {"a": 6.236, "c": 15.467}, "sites": [["Zr", "9d", 0.5, 0, 0.5], ["Ti", "3a", 0, 0, 0], ["Nb", "9e", 0.5, 0, 0], ["N", "6c", 0, 0, 0.2511], ["N", "18h", 0.1609, 0.8391, 0.0777]], "relaxed_in": "r²SCAN", "starting_structure": "a calculated one from the Alexandria database"}, "ground_state": {"method": "r²SCAN", "program": "our DFT code", "energy_above_hull_meV_per_atom": 61, "magnetic_order": "none"}, "notes_on_the_results": {"notes": ["Within 1.5 eV of the Fermi level the density of states, per eV and atom and averaged over about 0.1 eV, is highest (0.53) at the upper end of that range. Within 1.5 eV of the Fermi level it is lowest (0.14) at −1.10 eV."]}, "run_times": {"this_property": ["Our DFT code, r²SCAN single point with density of states (15 atoms, 7×7×7 k-mesh, 13×13×13 k-mesh for the density of states): 26 s on 16 vCPUs (AMD EPYC)."]}}